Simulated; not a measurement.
{"formula": "Au2HfAl", "space_group": "Fm-3m", "property": "surface energy and work function", "of": {"face": "(1 1 0)", "termination": "Au2HfAl, with Au2HfAl at 2.32 Å beneath it as cut"}, "method": {"name": "r²SCAN on a slab", "program": "dft", "known_error": "In our r²SCAN tests, work functions were 0.2 eV too low on average and up to 0.7 (37 faces of 16 crystals), and five elements' mean surface energies within 21% of measurement; compounds' are untested."}, "notes": ["The surface stress is rough: in our test on one face of a metal, it went from 0.8 to 1.9 N/m with the mesh and the thickness.", "The cut breaks 13.1 Au–Al (2.85 Å), 13.1 Au–Au (3.29 Å), 13.1 Au–Hf (2.85 Å) and 13.1 Hf–Al (3.29 Å) bonds per nm², for the two new faces together.", "The slab is bare and stoichiometric. A learned potential (PET-OMat) chose its cut and starting positions, from which r²SCAN relaxed it. A reconstruction may have been missed, and no other thickness was tried.", "The values leave out spin–orbit coupling."], "structure": {"cell": {"a": 6.573}, "sites": [["Au", "8c", 0.25, 0.25, 0.25], ["Hf", "4a", 0, 0, 0], ["Al", "4b", 0.5, 0.5, 0.5]], "relaxed_in": "r²SCAN", "starting_structure": "a calculated one from the Materials Project", "slab": {"atoms": 28, "thickness_A": 16.3, "surface_cell": {"a": 4.65, "b": 6.57, "gamma": 90.0}}}, "values": {"surface_energy_J_per_m2": 1.4, "work_function_eV": 4.65, "tensile_surface_stress_averaged_over_directions_N_per_m": 3.7, "outer_atoms_move_out_from_slab_middle_A": {"Au": 0.12, "Hf": -0.12, "Al": -0.03}}, "ground_state": {"method": "r²SCAN", "program": "dft", "energy_above_hull_meV_per_atom": 51, "magnetic_order": "none"}, "run_times": {"this_property": ["The learned potential PET-OMat, first guess at the structure, which DFT may not use (4 atoms): 7 s on 4 vCPUs (AMD EPYC).", "The learned potential PET-OMat, screening and relaxations of candidate slabs, 4 runs (at most 112 atoms): from 26 s (1 face) to 2.1 min (8 faces) on 16 vCPUs (AMD EPYC), summing to 3.9 min.", "r²SCAN relaxation in a fixed cell, 5 runs (cell with vacuum): from 18 s (16 atoms, 64 k-points, 6 steps) to 53 s (32 atoms, 40 k-points, 6 steps) on 16 vCPUs (AMD EPYC), summing to 2.9 min.", "r²SCAN single point, 6 runs: from 11 s (16 atoms, 144 k-points, cell with vacuum) to 48 s (32 atoms, 84 k-points, cell with vacuum) on 16 vCPUs (AMD EPYC), summing to 3.0 min.", "r²SCAN single point, 3 runs (4 atoms): from 32 s (2,592 k-points) to 52 s (3,024 k-points) on 4 vCPUs (AMD EPYC), summing to 2.0 min.", "Together these used 2.8 vCPU-hours.", "These runs were for 5 cuts of its faces together."]}}